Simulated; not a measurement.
{"formula": "TlLuTe2", "space_group": "R-3m", "property": "point defect", "of": {"defect": "Tl vacancy"}, "method": {"name": "r²SCAN+rVV10 supercell at one k-point, searched from several starting structures in PBEsol, corrected for its size, and set against HSE06's band edges", "program": "VASP 6.6.1, with our DFT code for the band edges and the permittivity, and pydefect 0.10.1 for the correction"}, "notes": ["Charges from +1 to −1 were calculated, in a supercell of 48 atoms whose images lie 12.1 Å apart. There, at one mean-value k-point, away from Γ, VASP relaxed six defect structures with PBEsol, and then, with r²SCAN+rVV10, the best at each charge that the defect held. A relaxation stops, often at its first step in the second functional, once it is predicted to gain under 4 meV more in the first or 8 meV in the second, and that gain is counted. One that runs out of steps may have up to 50 meV left. The size correction (after Kumagai and Oba) uses a static permittivity of 19 to 23 by axis.", "The remaining notes are on the crystal's structure and ground state.", "Without spin–orbit coupling, a narrow gap in r²SCAN+rVV10 of a compound of Sb, Te, Hg or Tl can be too wide as well as too narrow.", "With spin–orbit coupling a gap in r²SCAN+rVV10 is usually too narrow, so it needn't be nearer the real one than the gap without."], "caution": "Some of these results are doubtful; see the notes after them.", "structure": {"cell": {"a": 4.336, "c": 24.289}, "sites": [["Tl", "3a", 0, 0, 0], ["Lu", "3b", 0, 0, 0.5], ["Te", "6c", 0, 0, 0.2369]], "relaxed_in": "r²SCAN+rVV10", "starting_structure": "a calculated one from the Materials Project"}, "values": {"host_band_gap_eV": 0.96, "stable_charges": [0, -1], "transition_levels": [{"charges": "0/-1", "above_valence_band_eV": 0.01, "below_conduction_band_eV": 0.95, "kind": "shallow acceptor"}], "formation_energy_with_fermi_level_at_valence_band_top_eV": {"0": -0.3, "-1": -0.29}, "formation_energy_with_fermi_level_in_mid_gap_eV": -0.77, "growth_for_these_energies": {"favours_the_defect": "most", "chemical_potentials_from_elements_at_0_K_eV": {"Tl": -0.74}, "in_equilibrium_with": ["elemental Te", "solid Lu₂Te₃ from the Materials Project"]}, "opposite_growth": {"chemical_potentials_from_elements_at_0_K_eV": {"Tl": 0.0}, "in_equilibrium_with": ["elemental Tl"], "adds_to_formation_energy_eV": 0.74}}, "ground_state": {"method": "r²SCAN+rVV10", "program": "our DFT code", "energy_above_hull_meV_per_atom": 0, "magnetic_order": "none"}, "notes_on_the_results": {"notes": ["Its formation energy is below zero at every Fermi level, so either the crystal takes up this defect in bulk, or a competing phase that would limit it isn't listed.", "Aligned by the mean electrostatic potential, HSE06's valence-band top lies 0.07 eV below r²SCAN+rVV10's, and its conduction-band bottom 0.16 eV above r²SCAN+rVV10's, whose gap is 0.73 eV with the supercell's settings. These values leave out spin–orbit coupling, which narrows the ground state's gap by 0.14 eV. Unless it is said below, a deep level stays put while those edges move, so its depth changes by that edge's shift.", "The level (0/−1) is shallow: no deeper state of its hole was found by a search that began in PBEsol, and a hydrogen-like model with a calculated band mass of 0.21 free-electron masses binds it by under 0.01 eV.", "At a charge of −1, its 6 nearest Te (at first 3.43 Å away) move by under 0.05 Å on average."], "on_the_method": {"known_error": "This sort of defect wasn't checked systematically, but donors' levels deeper than 0.1 eV were 0.4 eV from measured ones on average, and anion vacancies' 0.6 eV; formation energies were 0.5 eV off for Schottky and Frenkel pairs, nearly all in halides, and a like calculation of neutral oxygen vacancies was 0.8 eV off."}}, "run_times": {"this_property": ["Our DFT code, r²SCAN single point, 2 runs (4 atoms): 6 s (81 k-points) and 7 s (338 k-points) on 4 vCPUs.", "Our DFT code, r²SCAN single point with band energies, 2 runs (4 atoms, 196 k-points): 7 s (bands at 14 k-points) and 10 s (bands at 99 k-points) on 4 vCPUs.", "Our DFT code, HSE06 single point with band energies (4 atoms, 108 k-points, bands at 3 k-points): 43 s on 16 vCPUs (Intel Xeon).", "Our DFT code, r²SCAN single point with band energies (4 atoms, 196 k-points, bands at 4 k-points): 11 s on 4 vCPUs (Intel Xeon).", "Our DFT code, r²SCAN DFPT Γ-point phonons, permittivity and Born charges with their ground state (4 atoms, 108 k-points, 256-point k-mesh for the density and further k-points of its own for the field's response): 3.2 min on 4 vCPUs (Intel Xeon).", "pydefect, finite-size charge corrections, 5 runs: 2 s each on 4 vCPUs (AMD EPYC), summing to 10 s.", "Its runs, timed or not, include those on the perfect crystal, and any on an element, but not those behind its hull of competing phases."]}}